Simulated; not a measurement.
{"formula": "CaMgSi2P4", "space_group": "I-4", "property": "piezoelectric response", "method": {"name": "r²SCAN, from the Berry phases and stresses of strained cells, the Born charges and the vibrations at Γ, at 0 K", "program": "dft", "known_error": "In our tests of r²SCAN on three crystals like wurtzite, d₃₃ was 2 to 20% from the measured one, and a soft crystal's coefficients, or those whose electrons' and atoms' parts largely cancel, can be much further off."}, "notes": ["The coefficients are the independent ones of one domain, in Voigt's notation, with x along a and y in the plane of a and b. e is for a held strain, and d for a free crystal. Both change sign in the inverted crystal.", "The remaining notes are on the crystal's structure and ground state.", "The gap in r²SCAN is typically 20 to 30% too narrow, by our tests."], "structure": {"cell": {"a": 6.256, "c": 8.685}, "sites": [["Ca", "2a", 0, 0, 0], ["Mg", "2c", 0, 0.5, 0.25], ["Si", "2b", 0, 0, 0.5], ["Si", "2d", 0, 0.5, 0.75], ["P", "8g", 0.187, 0.2361, 0.6356]], "relaxed_in": "r²SCAN", "starting_structure": "a calculated one from the Open Quantum Materials Database"}, "values": {"largest_longitudinal_e_C_per_m2": null, "largest_longitudinal_d_pC_per_N": null, "largest_shear_d_pC_per_N": null, "size_of_hydrostatic_d_pC_per_N": null, "largest_longitudinal_g_mV_m_per_N": null, "largest_thickness_coupling_k2_percent": null, "largest_shear_thickness_coupling_k2_percent": null, "largest_clamped_film_e31f_C_per_m2": null, "largest_harvesting_figure_GPa": null, "e_C_per_m2": null, "d_pC_per_N": null}, "ground_state": {"method": "r²SCAN", "program": "dft", "energy_above_hull_meV_per_atom": 65, "magnetic_order": "none"}, "notes_on_the_results": {"notes": ["No reliable coefficients were found. With the atoms free, the lowest eigenvalue of the elastic constants, which counts a shear's constant twice, is −6.4 GPa. That rests on the vibration at 101 cm⁻¹, a small error in which would change it greatly, so the calculation can't tell whether the crystal is mechanically stable. The lowest eigenvalue belongs to the strain ε₆, with x along a and y in the plane of a and b. What the strained cells gave in r²SCAN follows. Those numbers are for a cell that is held in this shape, and don't count as results. Elastic constants, with the atoms free and no field: C₁₁ = 151, C₁₂ = 53.8, C₁₃ = 52.4, C₃₃ = 47.2, C₄₄ = 38.6, C₆₆ = −3.2 and C₁₆ = −1.1 GPa. Piezoelectric stress coefficients, with x along a and y in the plane of a and b: e₁₄ = 0.29, e₁₅ = 0.02, e₃₁ = 0.14 and e₃₆ = 1.92 C/m²."]}, "run_times": {"this_property": ["r²SCAN DFPT Γ-point phonons, permittivity and Born charges with their ground state (8 atoms, 108 k-points, further k-points of its own for the field's response): 32 s on 16 vCPUs (Intel Xeon).", "r²SCAN single point with Berry-phase polarisation, 5 runs (8 atoms, 6×6×6 k-mesh): 12 to 30 s each on 4 vCPUs (Intel Xeon), summing to 1.9 min.", "Together these used 16 vCPU-minutes."]}}